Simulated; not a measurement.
{"formula": "Cd4OF6", "space_group": "P4_2/nmc", "property": "lattice thermal conductivity", "of": {"temperature_K": 600}, "method": {"name": "the phonons' Boltzmann equation with three-phonon, four-phonon and isotope scattering, and wave-like tunnelling between branches, on forces from r²SCAN", "program": "The DFT code, phono3py 4.13 and FourPhonon 1.3, with our own scripts for the force constants", "known_error": "In our tests near 300 K, some in PBEsol, crystals that were too anharmonic for this method or had imaginary modes came out at 0.3 to 4 times the measured value."}, "notes": ["An element's sites are numbered in the order in which the structure lists them.", "Wavevectors q are in the reciprocal axes of the conventional cell.", "The remaining notes are on the crystal's structure and ground state.", "The gap of an oxide of Zn, Cd, In or tetravalent Sn in r²SCAN is often half the real one."], "caution": "Some of these results are doubtful; see the notes after them.", "values": {"conductivity_W_per_m_K": null}, "structure": {"origin_choice": 2, "cell": {"a": 7.508, "c": 5.411}, "sites": [["Cd", "8g", 0.25, 0.002, 0.053], ["O", "2a", 0.75, 0.25, 0.75], ["F", "4d", 0.25, 0.25, 0.3232], ["F", "8f", 0.5372, 0.4628, 0.25]], "relaxed_in": "r²SCAN", "starting_structure": "a measured one from the Crystallography Open Database"}, "ground_state": {"method": "r²SCAN", "program": "dft", "energy_above_hull_meV_per_atom": 0, "magnetic_order": "none"}, "notes_on_the_results": {"notes": ["The conductivity isn't settled, since in displacements as large as thermal motion's at 600 K the cubic forces are 31.4% of the harmonic ones, and we trust force constants of the lattice at rest only up to 30%. The fitted force constants give no imaginary phonon.", "Its phonons' widths are on average 13.1% of their frequencies, where we trust this perturbation theory only up to 8%. The solution itself came to 1.76 W/(m K), as a mean over directions. That and the figures below may be far off, and count as no values. In our tests, crystals that were too anharmonic mostly came out at 0.4 to 0.9 times their measured conductivities, but CuI at 4 times. The force constants were fitted to the forces in 62 randomly displaced supercells, with Born charges found by perturbation theory with r²SCAN.", "By direction, the solution came to 1.79 W/(m K) in the plane of a and b, and 1.71 along c.", "The heat capacity is 2.89 MJ/(m³ K). In displacements as large as classical thermal motion's, the cubic forces are 31% of the harmonic ones. The strongest bonds set that figure, which says little of a loosely held atom. Over all the modes, most of which carry little heat, the phonons' widths are on average 13.1% of their frequencies. Four-phonon collisions make 18% of the scattering of those that carry the heat.", "Half of the heat is carried by phonons below 42 cm⁻¹, and nine tenths below 128, in a spectrum that reaches 512 and whose widest gap runs from 439 to 479. Half is carried by free paths of over 12 nm, in modes that hold 0.49% of the heat capacity. Half is carried by phonons that are faster than 2.2 km/s, and half by those that live longer than 4.5 ps. These medians follow whichever modes still carry the heat, so more scattering can raise them.", "By frequency, in steps of 25 cm⁻¹ from zero, the shares of the heat are 16, 40, 20, 7, 6, 3, 1, 1, 1 and 1%, with 4% above 250. By branch, counted from the lowest at each wavevector, the first 6 carry 21, 31, 22, 3, 0 and 1%, and the other 60 together 22%.", "These are the 8 modes with the largest shares of the heat on this mesh of 225 wavevectors, each with its number of equivalent wavevectors, its frequency, speed and lifetime, and their joint share: branch 2 at q = (1/5, 0, 0), ×4, 21 cm⁻¹, 2.3 km/s, 45 ps, 9.9%; branch 3 at q = (1/5, 0, 0), ×4, 42 cm⁻¹, 4.6 km/s, 6.2 ps, 5.5%; branch 2 at q = (1/5, 0, 1/9), ×8, 26 cm⁻¹, 2.2 km/s, 16 ps, 5.3%; branch 1 at q = (1/5, 0, 1/9), ×8, 25 cm⁻¹, 2.2 km/s, 16 ps, 4.9%; branch 3 at q = (0, 0, 1/9), ×2, 34 cm⁻¹, 4.8 km/s, 13 ps, 4.5%; branch 3 at q = (1/5, 0, 1/9), ×8, 53 cm⁻¹, 4.6 km/s, 3.0 ps, 4.2%; branch 3 at q = (1/5, 1/5, 0), ×4, 61 cm⁻¹, 4.6 km/s, 4.9 ps, 3.5%; branch 1 at q = (1/5, 0, 0), ×4, 20 cm⁻¹, 2.3 km/s, 14 ps, 3.0%. The modes nearest Γ also stand for the longer waves that the mesh misses, so their shares, and those of the lowest frequencies, depend on the mesh. The four-phonon rates are sampled at random, so the lifetime and share of a mode that is scattered mostly that way can be far off.", "It would be 15% higher without four-phonon scattering, the same with one isotope of each element, and the same by relaxation times. Tunnelling between modes gives 34% of it, or 0.60 W/(m K), which is left out of the shares of the heat above. Our own correction for the longest sound waves, which phono3py's mesh samples poorly, gives 13% of the conductivity. In grains of 100 nm, whose walls scatter every phonon, it is 1.53 W/(m K), or 87% as much. That includes 0.60 W/(m K) of tunnelling, which was calculated again with the walls' scattering added to the modes' widths. Of the heat in those grains, tunnelling aside, half is carried below 53 cm⁻¹ and nine tenths below 150, and the lowest three branches carry 67%. Tunnelling isn't calculated again for the mean values without four-phonon scattering and with one isotope of each element, but is held at 0.60 W/(m K).", "By the fitted force constants, the lowest optical mode at Γ is 77 cm⁻¹, moving the atoms mostly perpendicular to c, with 87% of its kinetic energy on Cd and 13% on F (13% on F2); and the lowest mode of the waves that double the cell, at X, is 48 cm⁻¹, moving the atoms mostly perpendicular to c, with 83% of its kinetic energy on Cd and 14% on F (10% on F2). A mode can be low because its atoms are heavy, so these shares needn't show which atom is held most loosely.", "At 600 K its phonons are strongly damped. Heat then also shifts their frequencies, which is left out, and can change the value by a third or more.", "A separate calculation of its harmonic spectrum, by frozen waves, found no imaginary mode at its own wavevectors.", "The remaining notes are on the crystal's structure and ground state.", "Learned potentials relaxed some other structures of this formula and put them higher, and DFT didn't calculate them, so one may still be lower."]}, "run_times": {"this_property": ["Drawing of randomly displaced supercells: 2 s on 4 vCPUs (Intel Xeon).", "r²SCAN single point, 14 runs: from 15 s (66 atoms, 4 k-points) to 35 s (66 atoms, 2×2×2 k-mesh) on 4 vCPUs, summing to 6.2 min.", "r²SCAN single point, 52 runs: from 10 s (110 atoms, 2 k-points) to 34 s (110 atoms, 2×2×2 k-mesh) on 16 vCPUs (AMD EPYC), summing to 14 min.", "r²SCAN DFPT permittivity and Born charges with their ground state (22 atoms, 48 k-points, further k-points of its own for the field's response): 37 s on 16 vCPUs (AMD EPYC).", "phono3py and FourPhonon, phonon Boltzmann transport with three-phonon scattering and randomly sampled four-phonon processes, after a fit of force constants to given forces (22 atoms, 225 three-phonon q-points): 2.1 min on 16 vCPUs (Intel Xeon).", "Together these used 4.8 vCPU-hours."]}}